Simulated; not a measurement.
{"formula": "BaOsF6", "space_group": "R-3", "property": "infrared spectrum", "method": {"name": "r²SCAN, from the harmonic vibrations at Γ and the Born charges, with those charges from Berry phases, and with the electronic permittivity in HSE06", "program": "dft", "known_error": "In our tests of r²SCAN on 200 measured infrared and Raman lines of 41 crystals, half of the frequencies were within 1.6% and nine in ten within 7%, soft ones worst, but no intensity was compared with a measurement; none of those tests was on a magnet."}, "notes": ["In our tests HSE06's electronic permittivity was 5% below the measured one in MnO, and 7 to 25% below PBEsol+U's in four oxides.", "By symmetry, the optical modes are 3Ag + 3Eg, seen in Raman spectra alone; and 4Au + 4Eu, seen in infrared spectra alone.", "Only a few kinds of bond are examined in naming a mode's motion, so it may also stretch others.", "An imaginary frequency means that in r²SCAN the crystal would distort along that vibration.", "The lines are at their harmonic, transverse frequencies, and a negative one is imaginary. Stability away from Γ wasn't calculated. Intensities are areas, averaged over directions and for a mole of the formula as it's written. A relative one has the largest as 100, and is null where symmetry forbids the line. Brackets give the direction of the field that is absorbed. Only the main shares of the kinetic energy are given.", "The values leave out spin–orbit coupling.", "The remaining notes are on the crystal's structure and ground state.", "With spin–orbit coupling a gap in r²SCAN is usually too narrow, so it needn't be nearer the real one than the gap without.", "The magnetic orders were compared without spin–orbit coupling, which is strong on Os, and can change which is lowest.", "r²SCAN can choose the wrong magnetic order, or give one to a crystal that really has none."], "caution": "The crystal's structure or ground state is in some doubt; see the notes after the results.", "values": {"infrared_active_lines": 8, "strongest_line_cm-1": null, "as_calculated_for_the_unstable_structure": {"strongest_line_cm-1": 536, "its_intensity_km_per_mol": 974, "total_intensity_km_per_mol": 1913, "highest_polar_longitudinal_frequency_cm-1": 616, "lines": [{"frequency_cm-1": -350, "symmetry": "Eg", "relative_intensity": null, "raman_active": true, "kinetic_energy": "F 100%", "motion": "stretches Os–F antisymmetrically"}, {"frequency_cm-1": 86, "symmetry": "Ag", "relative_intensity": null, "raman_active": true, "kinetic_energy": "F 100%", "motion": "turns OsF₆ groups"}, {"frequency_cm-1": 91, "symmetry": "Eu (⊥ c)", "relative_intensity": 16, "raman_active": false, "kinetic_energy": "Ba 68%, Os 20%"}, {"frequency_cm-1": 103, "symmetry": "Au (∥ c)", "relative_intensity": 11, "raman_active": false, "kinetic_energy": "Ba 69%, Os 19%"}, {"frequency_cm-1": 159, "symmetry": "Eg", "relative_intensity": null, "raman_active": true, "kinetic_energy": "F 100%", "motion": "turns OsF₆ groups"}, {"frequency_cm-1": 191, "symmetry": "Ag", "relative_intensity": null, "raman_active": true, "kinetic_energy": "F 100%", "motion": "bends OsF₆ groups"}, {"frequency_cm-1": 217, "symmetry": "Eu (⊥ c)", "relative_intensity": 6, "raman_active": false, "kinetic_energy": "F 83%, Os 17%", "motion": "bends OsF₆ groups"}, {"frequency_cm-1": 217, "symmetry": "Au (∥ c)", "relative_intensity": 0, "raman_active": false, "kinetic_energy": "F 100%", "motion": "bends OsF₆ groups"}, {"frequency_cm-1": 248, "symmetry": "Eg", "relative_intensity": null, "raman_active": true, "kinetic_energy": "F 100%", "motion": "bends OsF₆ groups"}, {"frequency_cm-1": 249, "symmetry": "Eu (⊥ c)", "relative_intensity": 3, "raman_active": false, "kinetic_energy": "F 97%", "motion": "bends OsF₆ groups"}, {"frequency_cm-1": 265, "symmetry": "Au (∥ c)", "relative_intensity": 8, "raman_active": false, "kinetic_energy": "F 82%, Os 18%", "motion": "bends OsF₆ groups"}, {"frequency_cm-1": 524, "symmetry": "Au (∥ c)", "relative_intensity": 52, "raman_active": false, "kinetic_energy": "F 81%, Os 19%", "motion": "stretches Os–F antisymmetrically"}, {"frequency_cm-1": 536, "symmetry": "Eu (⊥ c)", "relative_intensity": 100, "raman_active": false, "kinetic_energy": "F 82%, Os 18%", "motion": "stretches Os–F antisymmetrically"}, {"frequency_cm-1": 623, "symmetry": "Ag", "relative_intensity": null, "raman_active": true, "kinetic_energy": "F 100%", "motion": "stretches Os–F symmetrically"}]}}, "structure": {"cell": {"a": 7.445, "c": 7.173}, "sites": [["Ba", "3a", 0, 0, 0], ["Os", "3b", 0, 0, 0.5], ["F", "18f", 0.0706, 0.2363, 0.6621]], "relaxed_in": "r²SCAN", "starting_structure": "a calculated one from the Open Quantum Materials Database"}, "ground_state": {"method": "r²SCAN", "program": "dft", "energy_above_hull_meV_per_atom": 0, "magnetic_order": "ferromagnetic", "kind_of_order_is_decided_in_this_method": false}, "notes_on_the_results": {"notes": ["No line or strength counts as a value, since the structure is unstable.", "The Born charges, as means over directions and each element's atoms, are 2.89 for Ba, 3.73 for Os and −1.10 for F. A line's dipole needn't follow from the mean Born charges, since their principal values run from −2.03 to −0.56 for F.", "The remaining notes are on the crystal's structure and ground state.", "The magnetic order is undecided, since the lowest states are too close to rank with confidence.", "Without a U, the gap in r²SCAN of a compound with moments on an open d shell can be several times too narrow.", "By the formula's charges, its Os has four 5d electrons, and in an octahedron spin–orbit coupling usually leaves such an ion with no moment (J = 0). So the real crystal may well have no moments on Os, and no order of them. In our tests K₂OsBr₆ and Ba₂YIrO₆ kept their moments even with the coupling, though both are really non-magnetic (Warzanowski et al., doi:10.1103/PhysRevB.108.125120, 2023; and Hammerath et al., arXiv:1707.06027, 2017)."]}, "run_times": {"this_property": ["r²SCAN finite-difference Γ-point phonons with their ground state (8 atoms, 325 k-points, spin-polarised): 4.4 min on 16 vCPUs (AMD EPYC).", "r²SCAN single point with Berry-phase polarisation, 9 runs (8 atoms, 8×8×8 k-mesh, spin-polarised): 8 to 44 s each on 16 vCPUs (AMD EPYC), summing to 4.8 min.", "HSE06 single point (8 atoms, 81 k-points, spin-polarised): 13 s on 16 vCPUs (AMD EPYC).", "HSE06 DFPT permittivity and Born charges with their ground state (8 atoms, 81 k-points, further k-points of its own for the field's response, spin-polarised): 2.3 min on 32 vCPUs (AMD EPYC).", "Together these used 3.7 vCPU-hours."]}}